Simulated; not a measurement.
{"material": "amorphous As₂₈S₅₁Se₂₁", "family": "infrared chalcogenide glasses", "design": {"base": "S", "second": "Se", "second_percent": 21, "third": "As", "third_percent": 28, "fourth": null, "fourth_percent": 0}, "nominal_atomic_percent": {"As": 28.0, "S": 51.0, "Se": 21.0}, "method": "One cell of this glass, which learned potentials quenched from the melt and DFT then relaxed. One cell's values scatter about the glass's. The melts were cooled under a load, which was chosen to bring six trial glasses near their measured densities. So fast a quench leaves more disorder than a real glass has, and the composition may really crystallise or unmix. VASP then calculated the cells in r²SCAN+rVV10 at one k-point, without spin. A cell counts as relaxed if no force is over 0.15 eV/Å. A learned potential proposes how the ions follow a strain or a field, and directions in which it slides are pinned. That can leave one cell's modulus a fifth too high. The moduli are Voigt's averages, an upper bound. Neighbours are counted within 0.4 Å of the sum of their covalent radii but not across four-membered rings, and their means are over the atoms. The mean bond length averages each kind of bond's median. The formation energy is from the elements' crystals and molecules, whose runs had their own cutoff and k-meshes, with no correction. The electrons' responses are plain r²SCAN's. The spectrum is of independent electrons on a finer mesh, with the empty bands raised by HSE06's shift. Tauc's line is fitted where α is 100,000 to 400,000 per cm. The index is at 1550 nm, from that spectrum alone. The index leaves out the defects' absorption, below the Tauc gap or under 0.25 eV in r²SCAN. A nearly gapless cell's index can be a fifth from the others'.", "check_against_measurements": {"summary": "Against measurements on chalcogenide films and glasses, this method's mean error, and its root-mean-square error in a change, were: density 3% low and 4% (32 cases, and 1 with no value); Young's modulus 14% low and 20% (32 cases); index 7% high and 11% (18 cases); dielectric constant κ 4% high and 24% (8 cases, and 2 with no value); Tauc gap 22% low and 29% (27 cases). Over amorphous materials of all sorts, they were 1% high and 2% for 50 bond lengths, and 1% high and 13% for 53 coordination numbers. Between like materials the Tauc gap did no better than predicting no change. There were too few cases to judge dielectric constant κ. No formation energy or thermal conductivity was compared.", "properties": {"density": {"bar": "met", "least_change_taken_as_resolved": "10%"}, "Young's modulus": {"bar": "missed, with an error in a change of 20%, against a bar of 13% and 44% for predicting no change", "least_change_taken_as_resolved": "22%"}, "refractive index": {"bar": "missed, with an error in a change of 11%, against a bar of 3.5% and 22% for predicting no change", "least_change_taken_as_resolved": "13%"}, "mean bond length": {"bar": "missed, with an error in a change of 2.7% among films, against a bar of 2% and 22% for predicting no change", "least_change_taken_as_resolved": "4%"}, "mean coordination number": {"bar": "missed, with an error in a change of 13% (15% among films), against a bar of 10% and 69% for predicting no change", "least_change_taken_as_resolved": "17%"}}, "failed": {"Tauc gap, between like materials": "an error in a change of 29%, against a bar of 9% and 24% for predicting no change"}}, "atoms_in_the_cell": {"As": 28, "S": 51, "Se": 21}, "density_g_per_cm3": 3.215, "youngs_modulus_gpa": 13.094, "mean_coordination": 2.28, "mean_bond_length_angstrom": 2.277, "formation_energy_ev_per_atom": -0.003, "static_dielectric_constant": 8.404, "refractive_index": 2.457, "tauc_gap_ev": 1.879, "bulk_modulus_gpa": 11.174, "shear_modulus_gpa": 5.018, "electronic_dielectric_constant": 5.964, "hse06_gap_between_levels_at_gamma_ev": 1.506, "failures": [], "structure_from_the_learned_potential": {"cubic_cell_side_angstrom": 13.89, "positions_angstrom": {"As": [[0.486, 2.686, 0.195], [8.303, 9.074, 7.058], [6.78, 4.942, 7.966], [2.068, 6.75, 8.538], [11.464, 1.918, 1.189], [5.947, 10.118, 9.522], [11.009, 2.504, 7.492], [3.93, 9.721, 6.715], [3.428, 13.132, 4.043], [7.849, 0.92, 8.487], [0.936, 12.57, 1.372], [11.824, 3.629, 11.775], [7.614, 8.058, 13.065], [9.913, 6.148, 4.52], [8.478, 11.9, 9.588], [13.643, 4.714, 6.552], [7.186, 3.109, 4.846], [4.475, 8.217, 11.972], [10.541, 6.81, 13.132], [1.661, 8.002, 13.529], [7.734, 3.653, 10.869], [5.731, 4.704, 1.227], [13.114, 0.878, 5.515], [4.193, 10.618, 0.498], [5.643, 9.527, 3.198], [7.013, 13.749, 3.576], [8.431, 12.374, 13.152], [4.57, 0.965, 12.042]], "S": [[7.139, 7.624, 5.678], [5.534, 11.538, 2.07], [8.341, 3.922, 6.606], [7.627, 0.634, 13.197], [1.036, 1.984, 4.812], [8.251, 7.615, 3.948], [7.239, 8.31, 8.862], [5.713, 0.299, 13.873], [9.762, 9.992, 2.478], [6.626, 10.396, 11.606], [9.543, 8.457, 11.929], [12.887, 1.027, 13.54], [1.749, 4.622, 9.339], [6.254, 12.312, 6.75], [11.967, 10.474, 7.036], [7.19, 2.979, 1.732], [6.759, 13.35, 9.863], [13.776, 4.352, 12.666], [0.494, 7.401, 3.029], [3.87, 4.336, 4.273], [13.879, 12.102, 3.469], [8.467, 3.856, 3.067], [0.219, 6.795, 7.268], [1.459, 3.605, 7.61], [5.064, 0.781, 4.203], [13.346, 10.053, 12.017], [4.732, 8.561, 1.283], [4.225, 12.071, 6.847], [5.333, 5.484, 3.317], [12.522, 13.62, 3.444], [7.008, 11.821, 4.918], [9.999, 12.983, 0.795], [3.697, 6.414, 6.952], [1.507, 11.913, 9.942], [6.202, 6.816, 11.757], [13.443, 8.117, 12.612], [3.874, 3.066, 12.634], [8.518, 6.071, 13.825], [1.808, 9.652, 7.043], [2.706, 13.642, 12.517], [9.352, 13.217, 7.91], [12.582, 13.213, 8.802], [8.174, 1.082, 5.09], [5.995, 3.337, 9.423], [11.916, 4.47, 8.059], [11.046, 5.654, 11.188], [11.571, 2.456, 5.201], [13.152, 3.209, 2.036], [10.085, 7.736, 7.614], [4.05, 8.915, 9.865], [11.118, 6.226, 2.617]], "Se": [[10.839, 10.541, 4.67], [2.343, 0.54, 5.862], [2.042, 10.494, 1.681], [13.505, 11.934, 7.145], [10.556, 12.799, 4.531], [0.586, 9.954, 10.028], [12.343, 8.077, 2.568], [3.233, 11.82, 11.332], [8.6, 5.426, 9.471], [9.281, 1.902, 10.202], [13.024, 1.431, 8.529], [3.767, 3.324, 0.927], [10.998, 11.021, 1.021], [9.994, 12.554, 11.354], [2.542, 0.303, 2.054], [3.558, 9.419, 4.334], [1.312, 6.289, 1.309], [2.786, 6.46, 12.073], [2.6, 5.922, 5.067], [11.308, 7.661, 5.775], [10.279, 3.425, 13.643]]}}, "structure_relaxed_by_dft": {"cubic_cell_side_angstrom": 14.069, "positions_angstrom": {"As": [[0.387, 2.842, 0.321], [8.389, 9.215, 7.116], [6.995, 4.773, 7.957], [1.928, 6.851, 8.605], [11.527, 2.068, 1.329], [5.936, 10.142, 9.533], [11.437, 2.306, 7.594], [3.849, 10.452, 6.883], [3.586, 13.476, 3.973], [8.208, 0.883, 8.58], [0.943, 12.751, 1.263], [11.891, 3.658, 12.06], [7.614, 8.107, 13.24], [9.8, 6.421, 4.469], [8.573, 11.973, 9.693], [13.833, 4.738, 6.539], [7.463, 3.108, 4.903], [4.584, 8.191, 12.064], [10.591, 6.872, 13.332], [1.715, 7.802, 13.67], [8.069, 3.674, 10.923], [5.845, 4.645, 1.337], [13.446, 0.898, 5.323], [4.038, 10.385, 0.58], [5.055, 9.717, 3.555], [7.166, 13.964, 3.485], [8.516, 12.615, 13.264], [4.659, 0.755, 12.569]], "S": [[7.217, 7.755, 5.765], [5.299, 11.486, 2.129], [8.663, 3.831, 6.665], [7.843, 0.751, 13.241], [1.114, 2.083, 4.558], [8.166, 7.964, 3.948], [7.382, 8.407, 8.939], [6.096, 0.508, 0.211], [9.876, 10.274, 2.505], [6.59, 10.619, 11.57], [9.582, 8.588, 12.216], [12.961, 1.177, 13.863], [1.856, 4.676, 9.22], [6.522, 12.525, 6.683], [12.806, 10.263, 7.032], [7.445, 2.965, 1.785], [6.961, 13.547, 9.894], [13.898, 4.404, 12.838], [0.406, 7.398, 2.974], [3.948, 4.604, 4.453], [14.012, 12.339, 3.323], [8.687, 3.899, 3.102], [0.127, 6.846, 7.276], [1.641, 3.777, 7.407], [5.242, 0.94, 4.082], [13.1, 9.621, 12.638], [4.328, 8.464, 1.786], [4.484, 12.682, 6.872], [5.579, 5.45, 3.457], [12.661, 13.868, 3.304], [7.013, 12.006, 4.775], [10.092, 13.191, 0.751], [3.632, 6.978, 7.023], [0.736, 12.482, 11.235], [6.371, 6.885, 11.771], [13.814, 7.725, 12.51], [3.759, 2.803, 13.147], [8.57, 6.203, 0.012], [1.993, 10.698, 8.084], [3.295, 13.065, 13.223], [9.672, 13.285, 8.09], [12.982, 13.094, 8.231], [8.39, 1.037, 4.996], [6.341, 3.201, 9.491], [12.275, 4.312, 8.174], [11.002, 5.634, 11.397], [11.768, 2.354, 5.26], [13.18, 3.436, 2.111], [10.189, 7.88, 7.624], [4.137, 8.774, 9.922], [11.079, 6.362, 2.606]], "Se": [[11.015, 10.774, 4.429], [2.499, 0.818, 5.716], [1.825, 10.558, 1.638], [0.216, 11.71, 6.814], [10.779, 13.022, 4.554], [13.695, 10.689, 10.747], [12.466, 8.092, 2.426], [2.943, 12.017, 11.314], [8.777, 5.446, 9.446], [9.615, 1.894, 10.32], [13.493, 1.134, 8.449], [3.854, 3.269, 1.226], [11.08, 11.234, 0.952], [10.1, 12.554, 11.494], [2.59, 0.306, 1.948], [2.88, 10.181, 4.673], [1.319, 6.177, 1.386], [2.985, 6.352, 12.266], [2.855, 6.435, 5.028], [11.34, 7.769, 5.732], [10.362, 3.572, 13.938]]}}, "run_times": ["melt and quench on a learned NEP in LAMMPS, and an anneal on PET-MAD-S 1.6, 6 runs (100 atoms): 745 to 1,797 s each on 4 vCPUs (AMD EPYC, Intel Xeon).", "r²SCAN+rVV10 relaxation in VASP, 6 runs (100 atoms): 344 to 1,514 s each on 16 vCPUs (AMD EPYC, Intel Xeon).", "r²SCAN response to a field in VASP, 4 runs (100 atoms): 1,108 to 1,727 s each on 16 vCPUs (AMD EPYC, Intel Xeon).", "r²SCAN+rVV10 force constants in VASP, 4 runs (100 atoms): 420 to 669 s each on 16 vCPUs (AMD EPYC, Intel Xeon).", "r²SCAN+rVV10 elastic constants in VASP, 6 runs (100 atoms): 699 to 1,729 s each on 16 vCPUs (AMD EPYC, Intel Xeon).", "HSE06 levels in VASP, 4 runs (100 atoms): 163 to 240 s each on 16 vCPUs (AMD EPYC, Intel Xeon).", "r²SCAN optical spectrum in VASP, 4 runs (100 atoms): 508 to 1,405 s each on 16 vCPUs (AMD EPYC, Intel Xeon)."]}